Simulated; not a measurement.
{"formula": "BiZr2O2", "space_group": "I4/mmm", "property": "relaxed structure and formation energy", "method": {"name": "r²SCAN", "program": "our DFT code", "known_error": "On oxides and halides in our tests, it missed measured formation enthalpies by 0.07 eV per atom and volumes by 1% on average. Its competing phases and elements may have used any of our builds. Put on one zero, their energies agreed within 0.13 meV per atom in nine of ten, but about one magnetic run in fifty ended in another state."}, "notes": ["A learned potential took the relaxation's first steps, and DFT finished it. No distortion of lower symmetry was looked for, except any that an order of spins or orbitals brings, so the crystal may be unstable against one.", "The values with spin–orbit coupling rest on a further run, with no atom moved. All the others leave it out. In our tests on six compounds, our DFT code and VASP differed by 0.01 eV per atom on average in the coupling's effect on the formation energy.", "The hull is built from a list of measured and predicted phases of these elements, in the same method. Most of those were relaxed by a learned potential and then loosely by DFT, which in a few left the potential's cell as it was.", "In our tests the cohesive energies of 22 transition metals missed by 0.4 eV per atom on average, and a compound carries its elements' errors in proportion.", "Without spin–orbit coupling, which lowers free atoms of Tl, Pb, Bi and Po, the cohesive energy is too high.", "The states at the Fermi level are averaged over about 0.1 eV.", "The formation energy is relative to rhombohedral Bi, ω-Zr (lower in r²SCAN than its usual form) and O₂ molecules.", "Our list of phases has no other structure of this formula, so none was compared."], "values": {"formation_energy_eV_per_atom": -2.369, "energy_above_hull_meV_per_atom": 67, "cohesive_energy_eV_per_atom": 6.24, "band_gap_eV": 0.0, "states_at_fermi_level_per_eV_per_atom": 0.3, "unenhanced_sommerfeld_coefficient_mJ_per_K2_per_mol_of_atoms": 0.71, "density_g_per_cm3": 8.63, "volume_Å3_per_atom": 16.29, "magnetic_order": "none", "formation_energy_with_spin_orbit_eV_per_atom": -2.355, "band_gap_with_spin_orbit_eV": 0.0, "states_at_fermi_level_with_spin_orbit_per_eV_per_atom": 0.3, "dimensions_of_bonding": 3, "is_polar": false, "nearest_neighbours_Å": {"Zr–O": 2.19, "Bi–Zr": 3.19}, "neighbours": {"Bi": "8 Zr at 3.19 Å", "Zr": "4 O at 2.19 Å, 4 Bi at 3.19 Å and 9 Zr (4 at 3.48, 1 at 3.51 and 4 at 3.76 Å)", "O": "4 Zr at 2.19 Å"}, "shortest_distances_of_other_pairs_Å": {"Bi–Bi": 3.76}, "lowest_mixture_of_other_formulas": [{"formula": "ZrO2", "space_group": "P2_1/c", "share_of_atoms": 0.6, "formation_energy_eV_per_atom": -3.742, "structure_is_from": "the Materials Project"}, {"formula": "ZrBi", "space_group": "Cmcm", "share_of_atoms": 0.4, "formation_energy_eV_per_atom": -0.477, "structure_is_from": "the Materials Project"}], "energy_above_that_mixture_meV_per_atom": 67}, "structure": {"cell": {"a": 3.762, "c": 11.509}, "sites": [["Bi", "2a", 0, 0, 0], ["Zr", "4e", 0, 0, 0.3476], ["O", "4d", 0, 0.5, 0.25]], "relaxed_in": "r²SCAN", "before_relaxation": {"source": "a calculated one from the Alexandria database", "space_group": "I4/mmm", "cell": {"a": 3.797, "c": 11.605}, "sites": [["Bi", "2a", 0, 0, 0], ["Zr", "4e", 0, 0, 0.3478], ["O", "4d", 0, 0.5, 0.25]]}}, "notes_on_the_results": {"notes": ["Through its 4 O, Zr shares edges with 4 Zr, and corners with 4 Zr (Zr–O–Zr 118°). That count leaves out Bi.", "No lower state came from starting with parallel or opposed spins."]}, "run_times": {"relaxation_and_ground_state": ["The learned potential PET-MAD, first guess at the structure, which DFT may not use (5 atoms): 11 s on 4 vCPUs (AMD EPYC).", "Our DFT code, r²SCAN single point, 12 runs: from 5 s to 12 s (both of those: 5 atoms, 400 k-points, spin-polarised, light settings) on 4 vCPUs (Intel Xeon), summing to 90 s.", "Our DFT code, r²SCAN relaxation (5 atoms, 512 k-points, 6 steps): 11 s on 4 vCPUs (Intel Xeon 6975P-C).", "Our DFT code, r²SCAN single point with band energies (5 atoms, 576 k-points, bands at 256 k-points): 9 s on 4 vCPUs (Intel Xeon 6975P-C).", "Our DFT code, r²SCAN single point with density of states (5 atoms, 243 k-points, 1,944-point k-mesh for the density of states): 11 s on 4 vCPUs (Intel Xeon Platinum 8488C).", "Our DFT code, r²SCAN+SOC single point with density of states (5 atoms, 243 k-points, 1,944-point k-mesh for the density of states): 10 s on 16 vCPUs (AMD EPYC).", "Together these used 11 vCPU-minutes."]}}